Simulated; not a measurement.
{"material": "amorphous SiO₂/largely crystalline HfO₂ with an oxide layer of 50% Gd and 50% Tm", "family": "dipole layers between amorphous silica and largely crystalline hafnia", "design": {"dopant": "Tm", "codopant": "Gd", "share": 50}, "added_cations_1e14_per_cm2": {"Gd": 3.63, "Tm": 3.63}, "method": "Learned potentials made this structure. NEP89 quenched the two films, and PET-MAD relaxed them, and then, with every mass set to 25 u, melted the middle of the stack at 5000 K, held it at 3200 K for 4.5 ps, cooled it to 1400 K in 9 ps and then to 100 K, and relaxed it. r²SCAN in VASP at 420 eV (PAW, Γ point, dipole correction) then relaxed it for up to 12 steps, towards 0.12 eV/Å. Atoms tagged 0 stayed where the potentials put them, and those tagged 2 moved as one body. A threshold shift is the vacuum step of a blank, which is the same stack with a layer of HfO₂, less this stack's. The learned potential is poor for open 4f shells, so it melted Y in place of Gd, and only the DFT relaxation tells the two apart. There Gd is trivalent, with its 4f electrons held in the core, so their levels are left out of the gap. The learned potential is poor for open 4f shells, so it melted Lu in place of Tm, and only the DFT relaxation tells the two apart. There Tm is trivalent, with its 4f electrons held in the core, so their levels are left out of the gap. Our DFT code has no PAW file of Eu, Gd or Yb with 4f in the core, so VASP calculated these cells. The undoped ones are our DFT code's.", "check_against_measurements": "This method missed its check: for six elements, differences between mean shifts were 0.32 V off, where 0.25 was allowed and predicting no change gives 0.44. That supports a large change's direction, and not its size. The other quantities are unchecked. Measured with Gd alone, in other stacks: about −0.35 V from a cap of unknown dose, though +0.11 V without the gate's silicon overlayer (Caraveo-Frescas et al., Applied Physics Letters, 2012). No measured shift was compared for Tm.", "limits": "There is no silicon channel, gate metal or fixed charge, and the layer was put at the interface by hand. The potentials have no explicit long-range electrostatics. PET-MAD's energies favour large dipoles more than r²SCAN's do, so it probably exaggerates differences between layers. The slab's free faces can set its gap. The melt's height is fixed by an assumed volume for each oxide, which the added thickness mostly repeats.", "note": "This is one small glass. Its step scatters from glass to glass by 0.6 to 1.2 V, depending on the layer, so only the mean of many is a prediction. A state's shares are of its weight inside VASP's PAW spheres, and another division would give other shares.", "caution": "Some of these results are doubtful; see the notes after them.", "zero_of_the_shifts": "The blank only adds HfO₂ to HfO₂, which should shift nothing, yet its vacuum step lies 0.26 ± 0.05 V from that of the stack with no layer, for an unknown cause. So the zero of these shifts is unsure by about that much, and those from the blank were mostly more negative than the measured ones.", "threshold_shift_of_all_cells_V": {"mean": -0.281, "standard_error": 0.082, "cells": 128, "mean_from_the_stack_with_no_layer": -0.016}, "r2SCAN": {"vacuum_step_hafnia_less_silica_eV": -1.379, "slab_gap_eV": 3.484, "highest_filled_state_shares": {"Si": 0.01, "O": 0.97, "Hf": 0.0, "Gd": 0.02, "Tm": 0.0}, "lowest_empty_state_shares": {"Si": 0.0, "O": 0.16, "Hf": 0.84, "Gd": 0.0, "Tm": 0.0}, "threshold_shift_V": 0.219, "largest_force_left_eV_per_angstrom": 0.426, "dopants": {"Gd": {"effective_coordination_number": 4.92, "oxygen_bond_angstrom": 2.28, "share_of_its_oxygens_on_Si": 0.79, "share_of_its_oxygens_on_Hf": 0.26}, "Tm": {"effective_coordination_number": 5.33, "oxygen_bond_angstrom": 2.204, "share_of_its_oxygens_on_Si": 0.56, "share_of_its_oxygens_on_Hf": 0.5}}, "Si_O_Si_bridges": 39, "oxygens_on_one_Si": 18, "O_O_bonds": 0}, "structure_from_the_learned_potentials": {"cell_angstrom": [10.5, 10.5, 30.0], "elements": "Si Si O O Si O Si O Si Si O O O O O O Si O O Si O O Si O O O O O Si O O O O Si O O Si Si O O Si O Si Si O O Si Si O O O O O O Si O O O O O O O Si O O Si O Si Si O O Si O O O O O O Hf O Hf O O O Hf O O O O O O O Hf O O Hf O O O Hf O Hf Hf Hf Hf O Hf O Hf Hf O Hf O O O O O Hf O O Hf Hf O O Hf Hf O O O O O O O O O Hf Hf O O O Hf O Hf Hf O Gd O Gd O O Tm Tm O Tm O O Gd O Gd O Tm O O O", "tags": "01010000111000011101111001001111111001100001110001010110001110011110111022211112211121111122122211112122122121122121211221212111121112221121111211111111111111111111", "positions_angstrom": [[4.026, 0.804, 6.379], [9.979, 4.809, 11.596], [7.85, 9.579, 5.533], [7.544, 5.974, 10.355], [6.425, 9.243, 6.291], [7.815, 1.216, 8.747], [9.622, 6.257, 6.208], [5.628, 2.714, 9.027], [7.259, 10.416, 15.185], [2.842, 2.436, 11.027], [0.821, 5.694, 11.968], [0.784, 2.546, 5.688], [5.471, 4.987, 5.74], [0.204, 5.222, 5.508], [9.85, 6.064, 7.827], [5.856, 7.896, 9.874], [6.92, 2.028, 9.847], [2.115, 9.818, 9.708], [6.724, 6.075, 7.8], [6.334, 6.454, 9.362], [10.154, 4.6, 9.991], [3.538, 3.73, 10.422], [0.736, 2.959, 13.386], [9.876, 7.841, 5.862], [8.093, 5.905, 5.699], [7.937, 1.052, 14.273], [2.8, 4.302, 5.628], [1.184, 4.244, 7.701], [7.134, 5.59, 11.894], [6.621, 0.968, 11.106], [1.561, 6.253, 9.438], [2.033, 1.827, 9.749], [1.248, 1.192, 18.062], [4.672, 4.014, 9.317], [5.237, 5.385, 9.902], [3.598, 0.368, 7.913], [8.024, 10.09, 8.657], [1.076, 6.862, 10.859], [4.668, 9.68, 13.066], [4.524, 2.376, 6.223], [1.084, 0.961, 5.992], [5.212, 10.276, 5.907], [9.383, 9.387, 6.103], [9.386, 8.85, 11.129], [9.924, 3.368, 12.408], [3.974, 1.41, 11.586], [1.238, 4.073, 6.089], [2.177, 0.593, 8.702], [4.113, 4.438, 7.88], [6.517, 6.916, 12.627], [6.049, 7.687, 5.892], [1.991, 8.01, 11.497], [2.629, 0.649, 5.511], [8.23, 9.385, 10.1], [5.505, 5.554, 16.171], [6.734, 9.429, 7.893], [9.28, 9.691, 7.708], [1.032, 0.646, 7.579], [7.846, 3.124, 10.535], [1.932, 2.892, 12.284], [10.106, 7.521, 10.56], [10.432, 10.447, 5.41], [4.257, 4.004, 6.323], [8.369, 10.17, 16.364], [8.774, 5.607, 12.422], [1.629, 9.584, 11.229], [0.046, 9.952, 11.276], [0.467, 5.274, 8.721], [3.672, 0.47, 12.899], [6.829, 6.309, 15.605], [2.215, 10.372, 12.481], [6.55, 6.152, 6.206], [5.496, 9.847, 23.778], [7.962, 8.428, 22.435], [2.946, 9.971, 23.891], [1.329, 2.864, 20.19], [1.692, 6.098, 16.347], [0.185, 1.242, 21.882], [2.538, 3.088, 18.539], [10.469, 9.998, 23.934], [9.798, 1.424, 23.581], [9.04, 8.25, 18.232], [0.238, 8.319, 21.893], [6.439, 3.425, 19.499], [9.564, 4.762, 23.448], [1.273, 6.498, 20.096], [9.194, 1.212, 18.19], [3.931, 7.182, 19.122], [3.876, 1.547, 18.101], [0.265, 4.767, 21.845], [3.057, 6.628, 23.819], [7.986, 4.576, 22.264], [5.236, 1.476, 19.688], [0.561, 3.087, 23.728], [8.43, 6.454, 23.909], [6.717, 10.032, 22.208], [3.602, 1.348, 14.22], [6.647, 10.149, 20.153], [5.361, 5.038, 21.78], [10.398, 8.292, 19.766], [5.525, 1.372, 21.972], [5.404, 8.32, 19.65], [4.201, 8.31, 23.33], [1.89, 3.083, 22.202], [7.926, 10.047, 18.453], [2.713, 8.337, 21.915], [1.602, 10.034, 22.285], [5.791, 0.297, 15.747], [4.252, 1.124, 23.582], [0.018, 1.252, 19.77], [6.467, 6.595, 20.19], [9.623, 8.103, 23.486], [0.37, 6.514, 23.79], [5.404, 8.412, 21.698], [2.791, 4.875, 21.974], [4.013, 3.079, 20.096], [5.778, 1.814, 24.59], [5.174, 4.95, 19.681], [1.35, 10.113, 20.199], [8.648, 3.034, 24.29], [6.927, 6.402, 22.392], [10.11, 4.962, 19.9], [8.036, 0.944, 22.86], [8.542, 8.664, 12.465], [4.32, 5.011, 23.484], [7.843, 6.758, 17.483], [9.296, 10.035, 20.019], [4.186, 10.06, 19.571], [6.681, 1.327, 18.207], [3.477, 3.088, 23.653], [3.294, 9.712, 16.554], [8.704, 5.061, 18.213], [9.271, 6.676, 20.348], [5.549, 6.84, 23.766], [2.731, 1.219, 22.061], [1.684, 6.538, 22.221], [8.049, 2.961, 18.286], [9.248, 3.041, 19.892], [6.009, 4.367, 24.27], [3.533, 4.847, 18.382], [2.234, 6.463, 18.259], [0.871, 4.688, 18.304], [2.589, 10.116, 18.329], [6.838, 2.881, 23.35], [4.283, 6.557, 15.736], [9.937, 1.247, 16.014], [6.535, 4.288, 12.607], [4.727, 8.828, 15.273], [6.519, 8.47, 17.921], [6.935, 8.935, 14.569], [2.874, 4.816, 15.239], [8.131, 7.232, 14.09], [6.012, 5.536, 17.742], [10.346, 4.913, 16.325], [0.945, 4.218, 14.412], [1.398, 8.389, 18.277], [7.65, 2.456, 12.54], [0.376, 1.637, 14.166], [6.336, 9.016, 11.62], [9.212, 6.647, 15.948], [4.388, 1.935, 16.02], [5.028, 4.075, 15.667], [2.554, 3.158, 16.463], [9.03, 3.135, 16.431]]}, "structure_after_r2SCAN": {"cell_angstrom": [10.5, 10.5, 30.0], "elements": "Si Si O O Si O Si O Si Si O O O O O O Si O O Si O O Si O O O O O Si O O O O Si O O Si Si O O Si O Si Si O O Si Si O O O O O O Si O O O O O O O Si O O Si O Si Si O O Si O O O O O O Hf O Hf O O O Hf O O O O O O O Hf O O Hf O O O Hf O Hf Hf Hf Hf O Hf O Hf Hf O Hf O O O O O Hf O O Hf Hf O O Hf Hf O O O O O O O O O Hf Hf O O O Hf O Hf Hf O Gd O Gd O O Tm Tm O Tm O O Gd O Gd O Tm O O O", "tags": "01010000111000011101111001001111111001100001110001010110001110011110111022211112211121111122122211112122122121122121211221212111121112221121111211111111111111111111", "positions_angstrom": [[4.026, 0.804, 6.379], [9.97, 4.754, 11.565], [7.85, 9.579, 5.533], [7.564, 6.014, 10.342], [6.425, 9.243, 6.291], [7.815, 1.216, 8.747], [9.622, 6.257, 6.208], [5.628, 2.714, 9.027], [7.472, 10.354, 15.069], [2.883, 2.427, 10.961], [0.758, 5.711, 11.955], [0.784, 2.546, 5.688], [5.471, 4.987, 5.74], [0.204, 5.222, 5.508], [9.85, 6.064, 7.827], [5.869, 7.924, 9.853], [6.934, 2.047, 9.836], [2.155, 9.841, 9.745], [6.724, 6.075, 7.8], [6.348, 6.482, 9.348], [10.165, 4.564, 9.969], [3.581, 3.747, 10.425], [0.808, 2.914, 13.323], [9.876, 7.841, 5.862], [8.093, 5.905, 5.699], [8.106, 0.898, 14.053], [2.8, 4.302, 5.628], [1.184, 4.244, 7.701], [7.086, 5.574, 11.851], [6.641, 1.0, 11.101], [1.581, 6.225, 9.441], [2.036, 1.867, 9.691], [1.35, 1.044, 17.896], [4.699, 4.031, 9.31], [5.268, 5.402, 9.896], [3.598, 0.368, 7.913], [8.024, 10.09, 8.657], [1.085, 6.862, 10.844], [4.749, 9.712, 13.098], [4.524, 2.376, 6.223], [1.084, 0.961, 5.992], [5.212, 10.276, 5.907], [9.383, 9.387, 6.103], [9.45, 8.87, 11.098], [9.98, 3.324, 12.389], [3.977, 1.335, 11.464], [1.238, 4.073, 6.089], [2.177, 0.593, 8.702], [4.113, 4.438, 7.88], [6.551, 6.91, 12.626], [6.049, 7.687, 5.892], [2.014, 7.985, 11.516], [2.629, 0.649, 5.511], [8.273, 9.417, 10.105], [5.686, 5.416, 16.069], [6.734, 9.429, 7.893], [9.28, 9.691, 7.708], [1.032, 0.646, 7.579], [7.872, 3.154, 10.508], [1.984, 2.887, 12.214], [10.157, 7.563, 10.475], [10.432, 10.447, 5.41], [4.257, 4.004, 6.323], [8.58, 10.151, 16.261], [8.73, 5.483, 12.401], [1.688, 9.574, 11.267], [0.108, 9.961, 11.308], [0.467, 5.274, 8.721], [3.752, 0.496, 12.859], [7.034, 6.115, 15.498], [2.297, 10.324, 12.537], [6.55, 6.152, 6.206], [5.671, 9.845, 23.613], [8.137, 8.425, 22.27], [3.121, 9.968, 23.726], [1.56, 2.813, 20.031], [1.898, 6.068, 16.188], [0.367, 1.242, 21.724], [2.755, 3.266, 18.477], [10.644, 9.996, 23.769], [9.973, 1.422, 23.416], [9.089, 8.192, 18.198], [0.423, 8.315, 21.755], [6.72, 3.383, 19.455], [9.74, 4.759, 23.283], [1.437, 6.574, 19.932], [9.292, 1.188, 18.132], [3.879, 7.898, 18.415], [3.935, 1.586, 18.124], [0.458, 4.754, 21.688], [3.232, 6.626, 23.654], [8.161, 4.574, 22.099], [5.401, 1.482, 19.566], [0.736, 3.085, 23.563], [8.606, 6.451, 23.744], [6.892, 10.03, 22.043], [3.754, 1.506, 14.085], [6.812, 10.088, 19.976], [5.596, 4.997, 21.657], [10.519, 8.29, 19.65], [5.7, 1.369, 21.807], [5.511, 8.416, 19.444], [4.376, 8.308, 23.164], [2.066, 3.081, 22.037], [8.085, 10.018, 18.316], [2.888, 8.335, 21.75], [1.777, 10.031, 22.12], [6.016, 0.291, 15.626], [4.428, 1.122, 23.417], [0.21, 1.226, 19.609], [6.458, 6.654, 20.012], [9.798, 8.1, 23.321], [0.546, 6.511, 23.625], [5.534, 8.456, 21.524], [2.966, 4.873, 21.809], [4.264, 3.146, 19.987], [5.953, 1.812, 24.425], [5.449, 4.861, 19.605], [1.534, 10.075, 20.067], [8.823, 3.031, 24.125], [7.102, 6.4, 22.226], [10.271, 4.976, 19.767], [8.211, 0.941, 22.695], [8.634, 8.605, 12.432], [4.495, 5.009, 23.318], [7.972, 6.717, 17.359], [9.472, 10.028, 19.889], [4.354, 10.157, 19.547], [6.796, 1.336, 18.068], [3.652, 3.086, 23.487], [3.526, 10.008, 16.407], [8.869, 5.063, 18.104], [9.408, 6.656, 20.307], [5.724, 6.838, 23.6], [2.906, 1.217, 21.895], [1.859, 6.535, 22.056], [8.239, 2.929, 18.156], [9.503, 3.045, 19.718], [6.184, 4.364, 24.105], [3.678, 5.106, 18.542], [2.36, 6.6, 18.047], [1.054, 4.725, 18.199], [2.78, 10.026, 18.252], [7.013, 2.878, 23.185], [4.483, 6.43, 15.61], [10.296, 1.148, 16.037], [6.41, 4.282, 12.502], [4.914, 8.769, 15.28], [6.624, 8.483, 17.724], [7.092, 8.837, 14.557], [3.063, 4.721, 15.054], [8.281, 7.146, 14.009], [6.168, 5.472, 17.653], [10.522, 4.895, 16.233], [1.047, 4.167, 14.349], [1.363, 8.438, 18.064], [7.645, 2.482, 12.548], [0.54, 1.57, 14.09], [6.395, 9.022, 11.632], [9.377, 6.658, 15.884], [4.45, 1.714, 16.012], [5.197, 3.928, 15.646], [2.7, 3.22, 16.456], [9.28, 3.076, 16.365]]}, "notes_on_the_results": {"known_limit": "Where our DFT code holds a lanthanide's 4f shell in the core, it uses pslibrary's PAW files with an added f projector. That projector was set by agreement with VASP, so a repeat in VASP isn't wholly independent. "}, "run_times": ["melt and quench of 2 cells with the learned potential PET-MAD, 64 runs (164 atoms): 3,252 to 5,712 s each on 4 vCPUs (AMD EPYC, Intel Xeon).", "r²SCAN relaxation in VASP, 128 runs (164 atoms): 1,380 to 11,804 s each on 16 vCPUs (AMD EPYC, Intel Xeon).", "HSE06 single point in VASP, 4 runs (164 atoms): 1,364 to 2,276 s each on 16 vCPUs (AMD EPYC)."]}